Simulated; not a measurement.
{"step": "AlH3* + RhCl3* → AlH3Cl* + RhCl2*", "face": "RhAl(110)", "about": "Part of a network of reactions for the thermal atomic layer deposition of RhAl on itself. The slab was cut from the crystal at rev-vdW-DF2's lattice (a = 2.990 Å), and is 6.4 Å thick, with its lowest 50% of atoms held and Al and Rh outermost. In rev-vdW-DF2 it had the lowest surface energy of 8 endings of 5 low-index faces that aren't polar, each in its smallest cell, at chemical potentials midway between those of the film's equilibria with its two neighbouring solids. In rev-vdW-DF2's tests of this slab with Cl, CO and an adatom, a finer k-mesh than the energies' moved an energy of adsorption by up to 0.04 eV (2.3%), a wider cell (where the site was the same) by 0.009 eV (0.5%), and more held layers by 0.06 eV (3.7%), where the percentages are of those energies' mean size.", "method": "Plane-wave PAW DFT in our DFT code. rev-vdW-DF2 made the structures and vibrations, from starts that learned potentials proposed, and r²SCAN+rVV10, optB88-vdW and RPBE are single points on those structures. optB88-vdW is close kin to rev-vdW-DF2, so their agreement shows little, and RPBE has no dispersion, so it binds large fragments too weakly. A star marks what is adsorbed. Each fragment is alone in its cell on a clean face, where a film that grows is crowded and rough. Energies are electronic, with no zero-point energy unless they say so. The slab is Al32Rh32, with its lowest 32 atoms held, in a cell of 1.01 nm² by 22.5 Å, with a dipole correction. Its k-mesh is 2×2 shifted for structures and 3×3 for energies, which are extrapolated from a Gaussian smearing of 0.2 eV. Each energy had a search for lower electronic states. rev-vdW-DF2's also tested for a magnet, and the other methods have spin only where it found one. Wavenumbers are with the slab held still, so by the reduced mass the stretch of a bond to one of its atoms is too low, by up to about half where that atom is much the lighter. Reactants and products are each at their lowest found, and apart, from runs that aren't among those timed here. For a metal complex that any cycle doses, a whole silane, H2, O2, O3 and N2O, that is only among the forms in which it lands from the gas. Atoms count as bonded within 1.22 times the sum of their covalent radii plus 0.1 Å, and hollows of different stacking aren't told apart.", "search": "The learned potential PET-MAD began 36 scans and 80 guesses with the bonds half made, and refined the lowest, which it also tried at 24 other places. Another learned potential climbed from 32 copies of the lowest tops. A second search began from a low pose of AlH3* that DFT had relaxed. DFT tried 2 of the lowest paths, and a lower one may exist. Moves between sites and conformers are taken to be faster than the step. One calculator jumped between all these structures, which is the likely cause of any warning on its trajectory's energy.", "known_errors": ["Against 15 barriers of small molecules on Ru, Rh, Ir and NiAl, derived from measurements (three are those of functionals that match molecular beams, one of them RPBE), the mean absolute error was 0.41 eV (46% of the mean size) in rev-vdW-DF2, 0.50 (55%) in r²SCAN+rVV10, 0.35 (39%) in optB88-vdW and 0.16 (18%) in RPBE. On average rev-vdW-DF2 put the 7 from the gas 0.56 eV (77%) too low, the 5 splittings on the surface 0.29 eV (31%) too low and the 3 recombinations 0.28 eV (22%) too high. In rev-vdW-DF2, 29 differences between them of over 0.2 eV (0.87 on average) were 58% off, and 86% had the right sign. So rev-vdW-DF2 missed our pass mark (0.2 eV and 25%, with differences under 50% off and 85% right in sign). RPBE met it. Trends between faces are barely tested. No measured case had a halogen, a precursor or a large ligand, or was on Mo or a silicide.", "In all 26 whole reactions that were checked against tabulated enthalpies (of metal halides, carbonyls and RuO₄), all four methods put the way from the gaseous precursor to the film too far uphill, by a mean 1.6 to 1.9 eV a molecule (47% to 57% of the mean size). Their spread doesn't show this error, and how it's shared among the steps is unknown.", "A random 162 steps were searched again on PET-MAD alone, about three times as hard and from another seed. In rev-vdW-DF2 its top was over 0.1 eV lower (about 14% of a typical barrier) in 24, and that much higher in 11. Only 10 of the lower ones were converged saddles that lead to the products, and those were at most 0.5 eV lower.", "As a test of the program alone, VASP made r²SCAN+rVV10 single points on the same structures for 1099 steps of smaller fragments without spin. Its barriers differed from our DFT code's by a mean 0.004 eV (0.6% of their mean size), and by at most 0.03."], "outcome": "On the lowest proposed path DFT found no saddle, and its start relaxed straight to the products. The top is no stationary point: DFT relaxed it with its reacting coordinates held where PET-MAD's path was highest, and with springs on any other bond within the adsorbate that was about to part. Its distances from the slab were held too, as a first relaxation slid away from that point or was otherwise unsound.", "reaction_energy_eV": {"rev-vdW-DF2": -1.14, "r²SCAN+rVV10": -1.05, "optB88-vdW": -1.21, "RPBE": -1.31, "range": "0.26 eV, 22% of their mean size (0.16 eV without RPBE)", "signs": "agree"}, "in_rev-vdW-DF2": {"apart": {"AlH3*": "Al to 2 Al and 2 Rh; H to 1 Rh (×2)", "RhCl3*": "Rh to 2 Al and 1 Rh; Cl to 1 Rh; Cl to 1 Al and 1 Rh (×2)", "AlH3Cl*": "Al to 2 Al and 2 Rh; Cl to 1 Al; H to 1 Rh (×2)", "RhCl2*": "Rh to 2 Al and 2 Rh; Cl to 1 Rh (×2)"}, "along_the_path": {"top": {"eV_against_the_top_on_the_structures_mesh": 0.0, "parting_Rh5–Cl6_Å": 2.25, "forming_Al1–Cl6_Å": 4.23, "bonded": "Al to 2 Al and 2 Rh; H to 1 Rh (×2); Rh to 2 Al and 2 Rh; Cl to 1 Rh; Cl to 1 Al and 1 Rh (×2)"}, "after": {"eV_against_the_top_on_the_structures_mesh": -1.17, "parting_Rh5–Cl6_Å": 4.42, "forming_Al1–Cl6_Å": 2.27, "bonded": "Al to 2 Al and 2 Rh; H to 1 Rh (×2); Rh to 2 Al and 2 Rh; Cl to 1 Al; Cl to 1 Al and 1 Rh (×2)"}}, "at_the_top": {"bonds_to_the_slab_Å": {"Al1–Rh(s)": [2.42, 2.42], "Al1–Al(s)": [2.96, 2.97], "H2–Rh(s)": [1.65], "H4–Rh(s)": [1.65], "Rh5–Al(s)": [2.36, 2.49], "Rh5–Rh(s)": [2.9, 3.03], "Cl6–Rh(s)": [2.67], "Cl7–Rh(s)": [2.59], "Cl7–Al(s)": [2.67], "Cl8–Al(s)": [2.47], "Cl8–Rh(s)": [2.63]}, "own_bonds_Å": {"Al1–H2": 1.89, "Al1–H3": 1.58, "Al1–H4": 1.89, "Rh5–Cl6": 2.25, "Rh5–Cl7": 2.37, "Rh5–Cl8": 2.51}, "bader_charge_e": -1.14, "bader_charges_e": {"Al1": 2.03, "H2": -0.33, "H3": -0.69, "H4": -0.32, "Rh5": -0.32, "Cl6": -0.45, "Cl7": -0.49, "Cl8": -0.58}, "work_function_eV": {"clean": 5.05, "with_it": 5.21}, "d_band_centre_of_the_bonded_atoms_when_clean_eV": -1.61, "largest_move_of_a_slab_atom_Å": 0.19, "wavenumbers_cm-1": "55i 47i 53 68 72 96 120 138 156 172 192 199 208 245 258 319 326 408 525 836 866 1727 1748 1918", "structure_Å": "Al1 0.00 0.00 1.90; H2 -1.09 -1.52 1.62; H3 0.01 0.01 3.48; H4 1.04 1.55 1.58; Rh5 4.34 -4.65 1.80; Cl6 3.20 -2.74 2.24; Cl7 6.54 -3.83 2.13; Cl8 2.23 -5.98 2.09; Al(s) 1.75 -1.21 -0.15; Al(s) -1.79 1.25 -0.12; Rh(s) 0.88 1.18 -0.02; Rh(s) -0.88 -1.22 0.00; Al(s) 5.18 -3.65 -0.16; Al(s) 3.50 -6.13 -0.02; Rh(s) 2.53 -3.57 -0.21; Rh(s) 6.06 -6.17 -0.16; Rh(s) 7.79 -3.73 -0.13; Rh(s) 0.85 -6.04 -0.14"}}, "notes": ["Another path has a saddle in rev-vdW-DF2, at +0.61 eV from this top."], "run_times": ["a search for a fragment's poses with the learned potential PET-MAD (68 atoms): 106 s on 16 vCPUs (AMD EPYC).", "a search for a step's saddles with the learned potential PET-MAD, 2 runs (72 atoms): 1,026 to 1,962 s each on 16 vCPUs (AMD EPYC).", "rev-vdW-DF2 search for a saddle and its ends in our DFT code, with the learned potential PET-MAD choosing the steps, 3 runs (72 atoms): 128 to 680 s each on 16 vCPUs (AMD EPYC, Intel Xeon).", "rev-vdW-DF2 relaxation of a slab in our DFT code (64 atoms): 21 s on 16 vCPUs (AMD EPYC).", "rev-vdW-DF2 single point on a slab in our DFT code, with a search for lower electronic states, 3 runs (64 to 72 atoms): 12 to 191 s each on 16 vCPUs (AMD EPYC).", "r²SCAN+rVV10 single point on a slab in our DFT code, with a search for lower electronic states, 2 runs (64 to 72 atoms): 55 to 85 s each on 16 vCPUs (AMD EPYC).", "optB88-vdW single point on a slab in our DFT code, with a search for lower electronic states, 2 runs (64 to 72 atoms): 19 to 75 s each on 16 vCPUs (AMD EPYC, Intel Xeon).", "RPBE single point on a slab in our DFT code, with a search for lower electronic states, 2 runs (64 to 72 atoms): 16 to 23 s each on 16 vCPUs (AMD EPYC).", "searches for saddles and their ends with a learned potential, and not DFT (72 atoms): 7 s on one shared H100.", "rev-vdW-DF2 relaxation of a held top in our DFT code, with the learned potential PET-MAD choosing the steps (72 atoms): 43 s on 16 vCPUs (AMD EPYC).", "rev-vdW-DF2 force constants of an adsorbate by finite differences in our DFT code, 2 runs (72 atoms): 179 to 287 s each on 16 vCPUs (AMD EPYC)."]}